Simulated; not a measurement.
{"what": "The passage of one Nb atom through monolayer 1H-MoS₂ with a vacancy of one Mo and all its six S neighbours.", "series": ["Metals through monolayer 1H-MoS₂ with a vacancy of one Mo and all its six S neighbours (the metal changes)", "Nb through openings in monolayer 1H-MoS₂ (the opening changes)"], "method": "Plane-wave PAW DFT in our DFT code, with a smooth cutoff about 450 eV, Gaussian smearing of 0.01 eV, a dipole correction and a search for lower electronic states at each minimum and top. Structures, and every value that names no other method, are from r²SCAN+rVV10 on Γ alone, at its own lattice constant. The values of HSE06+rVV10, rev-vdW-DF2, RPBE are single points at those structures, and not their own minima or saddles. HSE06's rVV10 has our DFT code's own fitted damping. RPBE has no dispersion. Each value under energies includes the change that r²SCAN+rVV10 gave on a Γ-centred 3×3 k-mesh. The periodic cell is neutral, with one guest, and the sheet free-standing, with no substrate, metal film or field. Energies are static, with no zero-point or thermal terms, and with collinear spin and no spin–orbit coupling.", "search": "The learned potential PET-MAD-S 1.6 proposed the structures: it dropped the atom on up to ten spots of each face (or of one, where they're alike) and put it at 16 random places in the sheet, all within 3.8 Å of the defect's middle, and relaxed 9 ways through, of which 2 had their minima relaxed in DFT. The minima and tops given here were then relaxed in r²SCAN+rVV10, with every atom free and the cell fixed, the tops by a climbing elastic band. The atom was also dropped into the widest channel in r²SCAN+rVV10 itself. The path is the lowest over all those hops, which may be joined through copies by symmetry. Hops that looked far lower than the highest weren't climbed. No path was tried on which the atom stays behind in place of one of the sheet's, so a lower route may exist. The landings and the path were chosen on the coarser k-mesh. In choosing the deepest minimum, one more within 0.15 eV of the lowest was also compared on the finer one.", "lab_check": "The barriers are unchecked, as we found no measured one for a metal's passage through a known opening. Against related measurements, mostly on supported sheets or bulk crystals, r²SCAN+rVV10 missed two of our marks. Taking a top under the free atom's energy plus 0.3 eV as passable, it gave 4 of 5 reported outcomes (3 of them inferred with DFT's help), but not the only one that was blocked, Au at bilayer silica. For K on graphene it gave a binding 46% (0.46 eV) stronger, and a height just over 7% lower, than those on graphite, against marks of 25% and 7%. It met our marks on 6 bond lengths in graphene's holes (1.2% off on average; 4 are EXAFS fits of N-doped carbon powders) and on adatoms' sites and magnetism (5 of 6 right, but not Co's site).", "known_errors": "The search can miss a lower path or minimum. A second one, with other random starts and twice the effort, moved 5 of 58 random cases' barriers by over 0.1 eV: one down by 0.4 eV (53%), and four up by 8 to 14%. Another learned potential led DFT to a barrier over 0.1 eV lower in 2 of 27 (by 4 to 5%), and to such a deeper minimum in 1 of 28 (by 7% of its binding). Cells about twice as large moved 10 barriers by 0.05 eV on average (1.5% of their mean, but 45% of the smallest), and their binding energies by up to 7%, though the cases that depend most on the k-mesh weren't among them. In 4 cases VASP, on the same structures, differed by up to 0.02 eV in the barrier (at most 8%) and up to 0.13 eV in the binding energy (29% of that one).", "definitions": "A minimum counts if the guest has pulled none of the sheet's atoms from its place and lies within 4.6 Å of the defect's axis, or else only where no other was found. A landing is the lowest such one that an atom dropped from that side relaxed into, which can lie within the sheet, or at which the proposed paths stopped at over 2.1 Å from the middle on that side, if the way from there has the same top. A barrier is the path's top over that landing, so it leaves out the energy to get away again afterwards. The binding energy is the free atom's and the empty sheet's, less that of the deepest minimum that counts, which needn't lie on the path. A height is over the sheet's middle plane, as that lies about the atom. The solid metal is bcc Nb.", "empty_sheet": {"cell": "Mo26S48", "unstrained_lattice_constant_A": 3.172, "faces_are_alike": true, "widest_straight_channel_radius_to_the_nuclei_A": 3.09, "cell_moment_muB": {"r²SCAN+rVV10": 6.0, "HSE06+rVV10": 6.0, "rev-vdW-DF2": 6.0, "RPBE": 6.0}, "highest_filled_and_lowest_empty_level_from_the_upper_vacuum_eV": {"r²SCAN+rVV10": [-5.71, -5.42], "HSE06+rVV10": [-6.04, -5.33]}, "about": "This is the lowest form that was found from starts near the plain cut. One whose atoms have hopped to other sites could be lower.", "largest_move_as_the_opening_relaxed_A": 0.31}, "free_atom_moment_muB": {"r²SCAN+rVV10": 5.0, "HSE06+rVV10": 5.0, "rev-vdW-DF2": 5.0, "RPBE": 5.0}, "outcome": "In r²SCAN+rVV10 the opening holds the atom 5.1 eV more tightly than the perfect sheet does, not counting the sheet's own gain, so getting away costs more than passing.", "energies": {"barrier_from_above_eV": {"r²SCAN+rVV10": 0.63, "HSE06+rVV10": 0.44, "rev-vdW-DF2": 0.59, "RPBE": 0.75}, "top_over_the_free_atom_eV": {"r²SCAN+rVV10": -7.71, "HSE06+rVV10": -7.6, "rev-vdW-DF2": -8.38, "RPBE": -7.41}, "top_over_the_solid_metal_eV": {"r²SCAN+rVV10": -0.95}, "deepest_minimum_over_an_adatom_on_the_perfect_sheet_eV": {"HSE06+rVV10": -5.35, "rev-vdW-DF2": -6.0, "RPBE": -6.0}, "top_over_an_adatom_on_the_perfect_sheet_eV": {"r²SCAN+rVV10": -5.05, "HSE06+rVV10": -4.92, "rev-vdW-DF2": -5.41, "RPBE": -5.25}}, "rates": {"about": "log₁₀ of the passages a second of an atom at the upper landing, by Arrhenius's law with an assumed, and not calculated, attempt frequency of 10¹³ per second. It leaves out getting away on the far side, and the atom's leaving by easier ways.", "at_100_C": {"r²SCAN+rVV10": 4.5, "HSE06+rVV10": 7.1, "rev-vdW-DF2": 5.0, "RPBE": 2.9, "spread_in_decades": 4.2}, "at_400_C": {"r²SCAN+rVV10": 8.3, "HSE06+rVV10": 9.7, "rev-vdW-DF2": 8.6, "RPBE": 7.4, "spread_in_decades": 2.3}}, "landing_from_above": {"height_A": 0.63, "nearest_neighbours_A": {"S": [2.47, 2.47], "Mo": [2.88, 2.88, 2.97, 2.98, 3.14, 3.14]}, "guest_hirshfeld_moment_muB": 0.12, "guest_bader_charge_e": 1.15, "sheet_bonds_opened": ["Mo–S from 2.51 to 3.73 Å", "Mo–S from 2.51 to 3.72 Å"], "largest_move_of_a_sheet_atom_A": 1.17, "cell_moment_muB": {"r²SCAN+rVV10": 1.0, "HSE06+rVV10": 1.0, "rev-vdW-DF2": 1.0, "RPBE": 1.0}, "highest_filled_and_lowest_empty_level_from_the_upper_vacuum_eV": {"r²SCAN+rVV10": [-5.83, -5.59], "HSE06+rVV10": [-6.1, -5.56]}}, "top_of_the_path": {"height_A": 0.01, "nearest_neighbours_A": {"S": [2.31], "Mo": [2.73, 2.76, 3.1, 3.16, 3.24, 3.25]}, "guest_hirshfeld_moment_muB": 0.13, "guest_bader_charge_e": 1.01, "sheet_bonds_opened": ["Mo–S from 2.51 to 3.85 Å"], "largest_move_of_a_sheet_atom_A": 1.43, "cell_moment_muB": {"r²SCAN+rVV10": 1.0, "HSE06+rVV10": 1.0, "rev-vdW-DF2": 1.0, "RPBE": 1.0}, "highest_filled_and_lowest_empty_level_from_the_upper_vacuum_eV": {"r²SCAN+rVV10": [-5.9, -5.69], "HSE06+rVV10": [-6.2, -5.69]}, "energy_of_bending_the_sheet_alone_eV": 1.19}, "path": {"about": "From above to below, in r²SCAN+rVV10, without the finer mesh. Energies count from the landing from above, and the images' include the smearing's entropy.", "steps": [{"minimum_eV": 0.0, "height_A": 0.63, "nearest_neighbours_A": {"S": [2.47, 2.47], "Mo": [2.88, 2.88, 2.97, 2.98, 3.14, 3.14]}}, {"hop": "climbed", "top_eV": 0.17, "images_height_A": [0.63, 0.65, 0.66, 0.63, 0.58], "images_eV": [0.0, 0.03, 0.11, 0.17, 0.14], "images_cell_moment_muB": [1.0, 1.0, 1.0, 1.0, 1.0]}, {"minimum_eV": 0.14, "height_A": 0.58, "nearest_neighbours_A": {"S": [2.39], "Mo": [2.85, 2.86, 3.02, 3.02, 3.13, 3.13]}}, {"hop": "climbed", "top_eV": 0.66, "images_height_A": [0.58, 0.3, 0.01, 0.01, 0.0], "images_eV": [0.14, 0.36, 0.68, 0.5, 0.34], "images_cell_moment_muB": [1.0, 1.0, 1.0, 1.0, 1.0]}, {"minimum_eV": 0.34, "height_A": 0.0, "nearest_neighbours_A": {"S": [2.36, 2.36], "Mo": [2.8, 2.81, 2.98, 2.98, 3.18, 3.19]}}, {"hop": "a copy of another by symmetry", "top_eV": 0.66, "images_height_A": [-0.0, -0.01, -0.01, -0.3, -0.58], "images_eV": [0.34, 0.5, 0.68, 0.36, 0.14], "images_cell_moment_muB": [1.0, 1.0, 1.0, 1.0, 1.0]}, {"minimum_eV": 0.14, "height_A": -0.58, "nearest_neighbours_A": {"S": [2.39], "Mo": [2.85, 2.86, 3.02, 3.02, 3.13, 3.13]}}, {"hop": "a copy of another by symmetry", "top_eV": 0.17, "images_height_A": [-0.58, -0.63, -0.66, -0.65, -0.63], "images_eV": [0.14, 0.17, 0.11, 0.03, 0.0], "images_cell_moment_muB": [1.0, 1.0, 1.0, 1.0, 1.0]}, {"minimum_eV": 0.0, "height_A": -0.63, "nearest_neighbours_A": {"S": [2.47, 2.47], "Mo": [2.88, 2.88, 2.97, 2.98, 3.14, 3.14]}}], "crosses_this_far_from_the_axis_A": 0.0, "higher_paths_tops_eV": [0.73, 0.73]}, "structures": {"about": "Cartesian positions in Å, from r²SCAN+rVV10, of the guest and of 24 of the sheet's atoms about its way.", "cell": [[14.276, 8.242, 0.0], [-14.276, 8.242, 0.0], [0.0, 0.0, 17.0]], "empty": ["Mo 3.09 -0.19 0.00", "S 4.68 -0.92 1.57", "S 4.68 -0.92 -1.57", "S -2.93 1.67 1.52", "S -2.93 1.67 -1.52", "Mo -1.41 2.75 0.00", "S -1.55 4.52 1.56", "S -1.55 4.52 -1.56", "Mo 1.41 2.75 0.00", "S 2.93 1.67 1.52", "S 2.93 1.67 -1.52", "S 1.55 4.52 1.56", "S 1.55 4.52 -1.56", "Mo -1.73 -2.60 0.00", "S 0.00 -3.36 1.51", "S 0.00 -3.36 -1.51", "Mo 1.73 -2.60 0.00", "S 3.16 -3.60 1.57", "S 3.16 -3.60 -1.57", "S -3.16 -3.60 1.57", "S -3.16 -3.60 -1.57", "S -4.68 -0.92 1.57", "S -4.68 -0.92 -1.56", "Mo -3.09 -0.19 0.00"], "landing_from_above": ["Nb -0.11 -0.06 0.69", "Mo 2.94 -0.12 -0.07", "S 4.59 -0.88 1.50", "S 4.63 -0.91 -1.58", "S -1.95 1.12 1.84", "S -2.94 1.69 -1.45", "Mo -1.29 2.58 0.01", "S -1.56 4.39 1.53", "S -1.54 4.43 -1.56", "Mo 1.37 2.61 -0.07", "S 2.80 1.62 1.54", "S 2.96 1.71 -1.60", "S 1.53 4.42 1.50", "S 1.53 4.46 -1.58", "Mo -1.62 -2.42 0.00", "S 0.00 -2.25 1.84", "S -0.01 -3.39 -1.45", "Mo 1.59 -2.41 0.01", "S 3.02 -3.54 1.53", "S 3.06 -3.55 -1.56", "S -3.04 -3.55 1.54", "S -3.10 -3.54 -1.56", "S -4.60 -0.86 1.54", "S -4.62 -0.91 -1.56", "Mo -2.91 -0.19 0.00"], "top_of_the_path": ["Nb -0.32 0.16 0.09", "Mo 2.92 -0.03 -0.02", "S 4.56 -0.86 1.52", "S 4.57 -0.87 -1.55", "S -1.70 0.98 1.76", "S -2.67 1.54 -1.30", "Mo -1.15 2.80 0.09", "S -1.51 4.54 1.61", "S -1.51 4.50 -1.54", "Mo 1.39 2.81 -0.04", "S 2.90 1.76 1.53", "S 2.93 1.75 -1.57", "S 1.56 4.56 1.56", "S 1.55 4.58 -1.59", "Mo -1.71 -2.61 -0.04", "S -0.07 -3.38 1.54", "S -0.05 -3.42 -1.58", "Mo 1.49 -2.52 -0.03", "S 3.02 -3.53 1.52", "S 3.04 -3.53 -1.55", "S -3.16 -3.63 1.55", "S -3.19 -3.63 -1.59", "S -4.69 -0.96 1.61", "S -4.64 -0.94 -1.54", "Mo -3.00 -0.39 0.09"]}, "run_times": ["relaxation with r²SCAN+rVV10 in our DFT code (3 atoms): 6 s on 8 vCPUs (AMD EPYC).", "starting structures, relaxed by the learned potential PET-MAD-S 1.6 (74 atoms): 49 s on 4 vCPUs (AMD EPYC).", "r²SCAN+rVV10 relaxations in our DFT code, with searches for lower electronic states, 26 runs (74 to 75 atoms): 232 to 1,547 s each on 16 vCPUs (AMD EPYC, AMD EPYC 9755, Intel Xeon).", "a search for resting places and paths, by the learned potential PET-MAD-S 1.6 (75 atoms): 683 s on 8 vCPUs (AMD EPYC).", "r²SCAN+rVV10 climbing elastic band in our DFT code, with a search for lower electronic states at its top, 4 runs (75 atoms): 711 to 4,725 s each on 16 vCPUs (AMD EPYC, AMD EPYC 9755, Intel Xeon).", "single points in our DFT code, with searches for lower electronic states, by r²SCAN+rVV10, rev-vdW-DF2, RPBE, 5 runs (1 to 75 atoms): 61 to 3,504 s each on 16 vCPUs (AMD EPYC, AMD EPYC 9755, Intel Xeon).", "HSE06+rVV10 single point in our DFT code, started from r²SCAN+rVV10's, with searches for lower electronic states, 2 runs (75 atoms): 2,065 to 4,596 s each on 16 vCPUs (Intel Xeon).", "single points in our DFT code, with searches for lower electronic states, by r²SCAN+rVV10 (74 atoms): 484 s on 16 vCPUs (Intel Xeon).", "HSE06+rVV10 single point in our DFT code, started from r²SCAN+rVV10's, with searches for lower electronic states, 2 runs (1 to 74 atoms): 25 to 161 s each on one H200.", "r²SCAN+rVV10 relaxation of the solid metal in our DFT code (1 atoms): 9 s on 8 vCPUs (AMD EPYC)."]}